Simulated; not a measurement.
{"formula": "ScTiSn", "space_group": "P4/nmm", "property": "magnetic moments under pressure", "method": {"name": "r²SCAN, from cells of slightly less and more volume with the shape and atoms relaxed, at 0 K", "program": "dft", "known_error": "In our tests of r²SCAN on three strongly magnetic metals, the net moment's fall with pressure was within 12% of the measured one in two of them, but three times too small in YFe₂, and in 29 crystals whose d ln m/d ln V was 1 or more, another meta-GGA found no magnetic order in half, and typically differed by a factor of two in the rest."}, "notes": ["The values leave out spin–orbit coupling.", "The remaining notes are on the crystal's structure and ground state.", "r²SCAN can give a metal moments that are too large, or that the real one lacks, and can choose the wrong order."], "values": {"log_moment_slope_with_log_volume": 0.82, "hydrostatic_bulk_modulus_GPa": 86.8}, "structure": {"origin_choice": 2, "cell": {"a": 4.12, "c": 7.644}, "sites": [["Sc", "2c", 0.25, 0.25, 0.3366], ["Ti", "2a", 0.75, 0.25, 0], ["Sn", "2c", 0.25, 0.25, 0.7319]], "relaxed_in": "r²SCAN", "starting_structure": "a calculated one from the Alexandria database"}, "ground_state": {"method": "r²SCAN", "program": "dft", "energy_above_hull_meV_per_atom": 0, "magnetic_order": "antiferromagnetic"}, "notes_on_the_results": {"notes": ["With 2% less and more volume (steps of 0.02 in ln V), and the shape and atoms relaxed, in the same magnetic order, the pressure changes by +1.81 and −1.66 GPa, which is a bulk modulus of 86.8 GPa. Each 1% of volume changes a by 0.35% and c by 0.29%.", "The integral of the spin density's size, which is 0.39 μB per atom, changes by −1.59% when squeezed and by +1.69% when stretched, so d ln m/d ln V is 0.82."]}, "run_times": {"this_property": ["r²SCAN relaxation in a fixed cell, 5 runs (12 atoms, 324 k-points, spin-polarised): from 14 s (1 step) to 26 s (4 steps) on 16 vCPUs (AMD EPYC), summing to 1.8 min."]}}